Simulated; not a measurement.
{"formula": "Ca4Ag3Sn", "space_group": "R-3m", "property": "electric field gradients and quadrupole couplings", "method": {"name": "r²SCAN", "program": "dft", "known_error": "In our tests on 74 crystals, 83 quadrupole couplings of various elements lay typically 10% from the measured ones, and within 25% four times in five, though small ones can be far off."}, "notes": ["The gradients are for atoms at rest. Vzz is the tensor's principal value of largest size. A coupling is the size of eQVzz/h, for the isotope's tabulated quadrupole moment Q (Stone, IAEA, INDC(NDS)-0833, 2021). A site's number counts its element's sites in the structure's order.", "Spin–orbit coupling is left out, which can move the gradients at and beside Sn. In our tests it moved some heavy elements' by next to nothing, and Bi's in Bi₂Se₃ by over half."], "caution": "Some of these results are doubtful; see the notes after them.", "structure": {"cell": {"a": 5.236, "c": 26.068}, "sites": [["Ca", "6c", 0, 0, 0.1232], ["Ca", "6c", 0, 0, 0.374], ["Ag", "3a", 0, 0, 0], ["Ag", "6c", 0, 0, 0.2521], ["Sn", "3b", 0, 0, 0.5]], "relaxed_in": "r²SCAN", "starting_structure": "a calculated one from the Alexandria database"}, "values": {"sites": {"Ca1": {"Vzz_1e21_V_per_m2": 0.58, "asymmetry": 0.0, "Vzz_axis": "along c (towards a neighbouring Ag)", "isotope": "43Ca", "quadrupole_coupling_size_MHz": 0.569, "highest_NQR_line_MHz": 0.122}, "Ca2": {"Vzz_1e21_V_per_m2": -1.05, "asymmetry": 0.0, "Vzz_axis": "along c (along its bonds to Ag and Sn)", "isotope": "43Ca", "quadrupole_coupling_size_MHz": 1.04, "highest_NQR_line_MHz": 0.222}, "Ag1": {"Vzz_1e21_V_per_m2": -1.73, "asymmetry": 0.0}, "Ag2": {"Vzz_1e21_V_per_m2": -1.15, "asymmetry": 0.0}, "Sn": {"Vzz_1e21_V_per_m2": 0.83, "asymmetry": 0.0}}}, "ground_state": {"method": "r²SCAN", "program": "dft", "energy_above_hull_meV_per_atom": 35, "magnetic_order": "none"}, "notes_on_the_results": {"notes": ["At Ag1, Ag2 and Sn, a coarser mesh of k-points may change the gradient by up to a quarter, or by 0.04 × 10²¹ V/m² where it is small."]}, "run_times": {"this_property": ["r²SCAN single point with electric field gradients (8 atoms, 2,048 k-points): 15 s on 16 vCPUs (AMD EPYC).", "r²SCAN single point with electric field gradients (8 atoms, 864 k-points): 22 s on 4 vCPUs (AMD EPYC).", "Together these used 5.5 vCPU-minutes."]}}